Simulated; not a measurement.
{"material": "amorphous Si₀.₆Zr₀.₄O₁.₇₁N₀.₁₉ on GaN", "family": "amorphous insulators on GaN and silicon carbide", "design": {"channel": "GaN", "host": "Si", "guest": "Zr", "share": 0.4, "nitrogen": 0.1}, "what": "one periodic stack of amorphous Si₀.₆Zr₀.₄O₁.₇₁N₀.₁₉ and GaN(0001), with two interfaces", "formula": "Ga120Zr16H18N128O77Si24", "method": "Quenched from the melt with the learned potential PET-MAD, and partly relaxed in r²SCAN with the channel's inner planes held. The barriers use this stack's line-up, HSE06 edges for the channel, and dielectric-dependent PBE0 edges for the vibrating glass. The channel is two mirrored halves, whose backs are capped with hydrogen and face each other across a gap.", "check_against_measurements": {"summary": "Barriers for holes were compared with 18 photoemission values from three groups, mostly of simple oxides on GaN. A change of insulator within one group's values was 0.63 eV off, against 1.03 eV for predicting no change, but among the metal oxides alone it was hardly better than predicting no change. Barriers for electrons failed the same check (1.6 eV off, no better than no change), and oxynitrides, the interface's own dipole and the other properties are unchecked.", "properties": {"barrier for holes": {"bar": "missed, with an error in a change of 0.63 eV, where 0.5 was allowed and predicting no change gives 1.03", "least_change_taken_as_resolved": "0.65 eV"}}, "failed": {"barrier for electrons": "an error in a change of 1.63 eV, against a bar of 0.50 and 1.60 for predicting no change"}}, "known_limit": "Against 12 measured cases on GaN and SiC, ten of this method's conduction edges were within about 0.8 eV, as often high as low. MgO's was about 3 eV too low, and that of an oxide of Al and Ti 1.5 eV too high. So a change in the barrier for electrons between insulators was no better than predicting none.", "caveats": ["By our own rule, a cell is partly crystallised if its cations' strongest Bragg peak is over half a perfect crystal's. Glassy ones have 0.15 to 0.4 of it, and some lie between.", "The hybrid's gaps of these glasses can miss those of real films by about 2 eV either way. Silica's is 9.9 eV against a measured 8.9 (Afanas'ev and Stesmans, 2000), and MgO's barriers on GaN are 2.3 eV for holes and 0.1 for electrons, against a measured 1.2 and 2.8 (Supardan and colleagues, 2019)."], "against_photoemission": "This very pair wasn't compared. In the check's SiO₂ on GaN, the barrier for holes is within 0.1 eV of the median of 2 series of measurements (whose values span 1.2 eV). Nitrogen moves the valence edge, and this design may miss by another amount.", "quench_ps": 13.8, "partly_crystallised": false, "strongest_bragg_peak_of_the_cations": 0.164, "barriers_ev": {"electrons": 1.681, "holes": 1.801}, "r2scan_gap_at_one_k_point_ev": 2.25, "largest_force_left_ev_angstrom": 0.048, "structure_from_learned_potential": {"lattice_angstrom": [[9.567, 5.524, 0.0], [-9.567, 5.524, 0.0], [0.0, 0.0, 46.864]], "sites_fractional": [["Ga", 0.996, 0.5008, 0.5976], ["Ga", 0.1622, 0.832, 0.5965], ["Ga", 0.9983, 0.0017, 0.5978], ["Ga", 0.1685, 0.336, 0.5975], ["Ga", 0.3356, 0.6717, 0.5996], ["Ga", 0.3286, 0.1653, 0.5979], ["Ga", 0.4986, 0.4942, 0.599], ["Ga", 0.6685, 0.8301, 0.5984], ["Ga", 0.4983, 0.002, 0.5958], ["Ga", 0.6591, 0.332, 0.601], ["Ga", 0.831, 0.6661, 0.5991], ["Ga", 0.8287, 0.1649, 0.5985], ["N", 0.1668, 0.6645, 0.5845], ["N", 0.3298, 0.9991, 0.5842], ["N", 0.1646, 0.1683, 0.5842], ["N", 0.3363, 0.505, 0.5855], ["N", 0.5024, 0.8347, 0.585], ["N", 0.4969, 0.3301, 0.5843], ["N", 0.6629, 0.6612, 0.5848], ["N", 0.8306, 0.0003, 0.5848], ["N", 0.6652, 0.17, 0.585], ["N", 0.8276, 0.4963, 0.5851], ["N", 0.9952, 0.8334, 0.5845], ["N", 0.9975, 0.3326, 0.5853], ["Ga", 0.1671, 0.6658, 0.5431], ["Ga", 0.3327, 0.0003, 0.5428], ["Ga", 0.1666, 0.167, 0.543], ["Ga", 0.3345, 0.5012, 0.5436], ["Ga", 0.5005, 0.8329, 0.5432], ["Ga", 0.5003, 0.3332, 0.5433], ["Ga", 0.6661, 0.6653, 0.5434], ["Ga", 0.8328, 0.0001, 0.5433], ["Ga", 0.6672, 0.1684, 0.5434], ["Ga", 0.8319, 0.499, 0.5437], ["Ga", 0.9986, 0.833, 0.5431], ["Ga", 0.9996, 0.3332, 0.5435], ["N", 0.0, 0.5, 0.5296], ["N", 0.1667, 0.8333, 0.5296], ["N", 0.0, 0.0, 0.5296], ["N", 0.1667, 0.3333, 0.5296], ["N", 0.3333, 0.6667, 0.5296], ["N", 0.3333, 0.1667, 0.5296], ["N", 0.5, 0.5, 0.5296], ["N", 0.6667, 0.8333, 0.5296], ["N", 0.5, 0.0, 0.5296], ["N", 0.6667, 0.3333, 0.5296], ["N", 0.8333, 0.6667, 0.5296], ["N", 0.8333, 0.1667, 0.5296], ["Ga", 0.0, 0.5, 0.4879], ["Ga", 0.1667, 0.8333, 0.4879], ["Ga", 0.0, 0.0, 0.4879], ["Ga", 0.1667, 0.3333, 0.4879], ["Ga", 0.3333, 0.6667, 0.4879], ["Ga", 0.3333, 0.1667, 0.4879], ["Ga", 0.5, 0.5, 0.4879], ["Ga", 0.6667, 0.8333, 0.4879], ["Ga", 0.5, 0.0, 0.4879], ["Ga", 0.6667, 0.3333, 0.4879], ["Ga", 0.8333, 0.6667, 0.4879], ["Ga", 0.8333, 0.1667, 0.4879], ["N", 0.1667, 0.6667, 0.4742], ["N", 0.3333, 1.0, 0.4742], ["N", 0.1667, 0.1667, 0.4742], ["N", 0.3333, 0.5, 0.4742], ["N", 0.5, 0.8333, 0.4742], ["N", 0.5, 0.3333, 0.4742], ["N", 0.6667, 0.6667, 0.4742], ["N", 0.8333, 1.0, 0.4742], ["N", 0.6667, 0.1667, 0.4742], ["N", 0.8333, 0.5, 0.4742], ["N", 0.0, 0.8333, 0.4742], ["N", 1.0, 0.3333, 0.4742], ["Ga", 0.1667, 0.6667, 0.4324], ["Ga", 0.3333, 1.0, 0.4324], ["Ga", 0.1667, 0.1667, 0.4324], ["Ga", 0.3333, 0.5, 0.4324], ["Ga", 0.5, 0.8333, 0.4324], ["Ga", 0.5, 0.3333, 0.4324], ["Ga", 0.6667, 0.6667, 0.4324], ["Ga", 0.8333, 1.0, 0.4324], ["Ga", 0.6667, 0.1667, 0.4324], ["Ga", 0.8333, 0.5, 0.4324], ["Ga", 0.0, 0.8333, 0.4324], ["Ga", 1.0, 0.3333, 0.4324], ["N", 0.0, 0.5, 0.4188], ["N", 0.1667, 0.8333, 0.4188], ["N", 0.0, 0.0, 0.4188], ["N", 0.1667, 0.3333, 0.4188], ["N", 0.3333, 0.6667, 0.4188], ["N", 0.3333, 0.1667, 0.4188], ["N", 0.5, 0.5, 0.4188], ["N", 0.6667, 0.8333, 0.4188], ["N", 0.5, 0.0, 0.4188], ["N", 0.6667, 0.3333, 0.4188], ["N", 0.8333, 0.6667, 0.4188], ["N", 0.8333, 0.1667, 0.4188], ["Ga", 0.0, 0.5, 0.377], ["Ga", 0.1667, 0.8333, 0.377], ["Ga", 0.0, 0.0, 0.377], ["Ga", 0.1667, 0.3333, 0.377], ["Ga", 0.3333, 0.6667, 0.377], ["Ga", 0.3333, 0.1667, 0.377], ["Ga", 0.5, 0.5, 0.377], ["Ga", 0.6667, 0.8333, 0.377], ["Ga", 0.5, 0.0, 0.377], ["Ga", 0.6667, 0.3333, 0.377], ["Ga", 0.8333, 0.6667, 0.377], ["Ga", 0.8333, 0.1667, 0.377], ["N", 0.1667, 0.6667, 0.3634], ["N", 0.3333, 1.0, 0.3634], ["N", 0.1667, 0.1667, 0.3634], ["N", 0.3333, 0.5, 0.3634], ["N", 0.5, 0.8333, 0.3634], ["N", 0.5, 0.3333, 0.3634], ["N", 0.6667, 0.6667, 0.3634], ["N", 0.8333, 1.0, 0.3634], ["N", 0.6667, 0.1667, 0.3634], ["N", 0.8333, 0.5, 0.3634], ["N", 0.0, 0.8333, 0.3634], ["N", 1.0, 0.3333, 0.3634], ["H", 0.3333, 1.0, 0.3416], ["H", 0.1667, 0.1667, 0.3416], ["H", 0.3333, 0.5, 0.3416], ["H", 0.5, 0.8333, 0.3416], ["H", 0.6667, 0.6667, 0.3416], ["H", 0.6667, 0.1667, 0.3416], ["H", 0.8333, 0.5, 0.3416], ["H", 0.0, 0.8333, 0.3416], ["H", 1.0, 0.3333, 0.3416], ["Ga", 0.0007, 0.4982, 0.0017], ["Ga", 0.1686, 0.8304, 0.002], ["Ga", 0.0047, 0.9938, 0.9972], ["Ga", 0.1654, 0.3284, 0.0015], ["Ga", 0.3321, 0.6607, 0.0054], ["Ga", 0.3382, 0.1633, 0.9985], ["Ga", 0.4979, 0.4913, 0.9986], ["Ga", 0.6593, 0.8222, 0.9976], ["Ga", 0.4982, 0.9952, 0.0003], ["Ga", 0.6753, 0.336, 0.9968], ["Ga", 0.8328, 0.6691, 0.9999], ["Ga", 0.8396, 0.163, 0.9987], ["N", 0.1673, 0.665, 0.0156], ["N", 0.3362, 0.9986, 0.0148], ["N", 0.167, 0.1618, 0.0127], ["N", 0.3343, 0.4938, 0.0148], ["N", 0.5016, 0.8296, 0.0145], ["N", 0.5056, 0.3287, 0.0127], ["N", 0.6596, 0.6599, 0.0132], ["N", 0.8316, 0.988, 0.011], ["N", 0.6705, 0.1648, 0.0111], ["N", 0.8353, 0.5027, 0.0131], ["N", 0.0011, 0.8321, 0.0142], ["N", 0.9993, 0.3299, 0.0149], ["Ga", 0.1661, 0.6668, 0.0566], ["Ga", 0.334, 0.0005, 0.0556], ["Ga", 0.1665, 0.1651, 0.0547], ["Ga", 0.3341, 0.4982, 0.056], ["Ga", 0.5017, 0.834, 0.0558], ["Ga", 0.5011, 0.3325, 0.0544], ["Ga", 0.6651, 0.6659, 0.0548], ["Ga", 0.8333, 0.9976, 0.0539], ["Ga", 0.6677, 0.1673, 0.0541], ["Ga", 0.8329, 0.5004, 0.0549], ["Ga", 0.9998, 0.8337, 0.0553], ["Ga", 0.9998, 0.3326, 0.0558], ["N", 0.0, 0.5, 0.0691], ["N", 0.1667, 0.8333, 0.0691], ["N", 0.0, 0.0, 0.0691], ["N", 0.1667, 0.3333, 0.0691], ["N", 0.3333, 0.6667, 0.0691], ["N", 0.3333, 0.1667, 0.0691], ["N", 0.5, 0.5, 0.0691], ["N", 0.6667, 0.8333, 0.0691], ["N", 0.5, 0.0, 0.0691], ["N", 0.6667, 0.3333, 0.0691], ["N", 0.8333, 0.6667, 0.0691], ["N", 0.8333, 0.1667, 0.0691], ["Ga", 0.0, 0.5, 0.1108], ["Ga", 0.1667, 0.8333, 0.1108], ["Ga", 0.0, 0.0, 0.1108], ["Ga", 0.1667, 0.3333, 0.1108], ["Ga", 0.3333, 0.6667, 0.1108], ["Ga", 0.3333, 0.1667, 0.1108], ["Ga", 0.5, 0.5, 0.1108], ["Ga", 0.6667, 0.8333, 0.1108], ["Ga", 0.5, 0.0, 0.1108], ["Ga", 0.6667, 0.3333, 0.1108], ["Ga", 0.8333, 0.6667, 0.1108], ["Ga", 0.8333, 0.1667, 0.1108], ["N", 0.1667, 0.6667, 0.1245], ["N", 0.3333, 1.0, 0.1245], ["N", 0.1667, 0.1667, 0.1245], ["N", 0.3333, 0.5, 0.1245], ["N", 0.5, 0.8333, 0.1245], ["N", 0.5, 0.3333, 0.1245], ["N", 0.6667, 0.6667, 0.1245], ["N", 0.8333, 1.0, 0.1245], ["N", 0.6667, 0.1667, 0.1245], ["N", 0.8333, 0.5, 0.1245], ["N", 0.0, 0.8333, 0.1245], ["N", 1.0, 0.3333, 0.1245], ["Ga", 0.1667, 0.6667, 0.1663], ["Ga", 0.3333, 1.0, 0.1663], ["Ga", 0.1667, 0.1667, 0.1663], ["Ga", 0.3333, 0.5, 0.1663], ["Ga", 0.5, 0.8333, 0.1663], ["Ga", 0.5, 0.3333, 0.1663], ["Ga", 0.6667, 0.6667, 0.1663], ["Ga", 0.8333, 1.0, 0.1663], ["Ga", 0.6667, 0.1667, 0.1663], ["Ga", 0.8333, 0.5, 0.1663], ["Ga", 0.0, 0.8333, 0.1663], ["Ga", 1.0, 0.3333, 0.1663], ["N", 0.0, 0.5, 0.1799], ["N", 0.1667, 0.8333, 0.1799], ["N", 0.0, 0.0, 0.1799], ["N", 0.1667, 0.3333, 0.1799], ["N", 0.3333, 0.6667, 0.1799], ["N", 0.3333, 0.1667, 0.1799], ["N", 0.5, 0.5, 0.1799], ["N", 0.6667, 0.8333, 0.1799], ["N", 0.5, 0.0, 0.1799], ["N", 0.6667, 0.3333, 0.1799], ["N", 0.8333, 0.6667, 0.1799], ["N", 0.8333, 0.1667, 0.1799], ["Ga", 0.0, 0.5, 0.2217], ["Ga", 0.1667, 0.8333, 0.2217], ["Ga", 0.0, 0.0, 0.2217], ["Ga", 0.1667, 0.3333, 0.2217], ["Ga", 0.3333, 0.6667, 0.2217], ["Ga", 0.3333, 0.1667, 0.2217], ["Ga", 0.5, 0.5, 0.2217], ["Ga", 0.6667, 0.8333, 0.2217], ["Ga", 0.5, 0.0, 0.2217], ["Ga", 0.6667, 0.3333, 0.2217], ["Ga", 0.8333, 0.6667, 0.2217], ["Ga", 0.8333, 0.1667, 0.2217], ["N", 0.1667, 0.6667, 0.2353], ["N", 0.3333, 1.0, 0.2353], ["N", 0.1667, 0.1667, 0.2353], ["N", 0.3333, 0.5, 0.2353], ["N", 0.5, 0.8333, 0.2353], ["N", 0.5, 0.3333, 0.2353], ["N", 0.6667, 0.6667, 0.2353], ["N", 0.8333, 1.0, 0.2353], ["N", 0.6667, 0.1667, 0.2353], ["N", 0.8333, 0.5, 0.2353], ["N", 0.0, 0.8333, 0.2353], ["N", 1.0, 0.3333, 0.2353], ["H", 0.3333, 1.0, 0.2571], ["H", 0.1667, 0.1667, 0.2571], ["H", 0.3333, 0.5, 0.2571], ["H", 0.5, 0.8333, 0.2571], ["H", 0.6667, 0.6667, 0.2571], ["H", 0.6667, 0.1667, 0.2571], ["H", 0.8333, 0.5, 0.2571], ["H", 0.0, 0.8333, 0.2571], ["H", 1.0, 0.3333, 0.2571], ["Si", 0.1989, 0.9851, 0.9477], ["Si", 0.4065, 0.7616, 0.7974], ["O", 0.0943, 0.3807, 0.74], ["O", 0.1792, 0.9729, 0.6887], ["O", 0.8525, 0.5082, 0.9046], ["O", 0.8339, 0.3334, 0.6804], ["O", 0.8343, 0.9689, 0.9164], ["O", 0.2521, 0.3829, 0.7905], ["O", 0.4692, 0.9416, 0.9626], ["O", 0.3937, 0.4203, 0.892], ["Si", 0.6012, 0.0697, 0.8009], ["Zr", 0.9917, 0.1352, 0.9309], ["O", 0.7883, 0.4998, 0.8111], ["O", 0.0441, 0.5091, 0.964], ["O", 0.9047, 0.4711, 0.7365], ["O", 0.1496, 0.5055, 0.6766], ["N", 0.5715, 0.0406, 0.7647], ["O", 0.3767, 0.7872, 0.9176], ["N", 0.6242, 0.3195, 0.6426], ["Zr", 0.3405, 0.6713, 0.8625], ["O", 0.8665, 0.697, 0.7308], ["Si", 0.1475, 0.7793, 0.7768], ["O", 0.2397, 0.9519, 0.915], ["O", 0.0859, 0.1123, 0.7879], ["O", 0.0282, 0.254, 0.8241], ["O", 0.3728, 0.3384, 0.6839], ["Zr", 0.3503, 0.5147, 0.6627], ["O", 0.6378, 0.0981, 0.7084], ["O", 0.5941, 0.4593, 0.8577], ["Zr", 0.6556, 0.1605, 0.6677], ["Si", 0.939, 0.5709, 0.8263], ["O", 0.8234, 0.6396, 0.6374], ["O", 0.4676, 0.4472, 0.6383], ["O", 0.5065, 0.6498, 0.8617], ["O", 0.8176, 0.7221, 0.964], ["O", 0.9376, 0.4232, 0.8384], ["Si", 0.4498, 0.2847, 0.6561], ["O", 0.1644, 0.8421, 0.9635], ["N", 0.3573, 0.6998, 0.6417], ["O", 0.6389, 0.6185, 0.9049], ["Zr", 0.1983, 0.2976, 0.8755], ["O", 0.5103, 0.4556, 0.7991], ["O", 0.9869, 0.5023, 0.638], ["O", 0.1759, 0.3677, 0.6365], ["O", 0.1487, 0.8049, 0.6345], ["Zr", 0.7718, 0.7768, 0.9287], ["N", 0.3329, 0.1411, 0.9587], ["O", 0.8295, 0.2151, 0.7466], ["Si", 0.4102, 0.483, 0.7788], ["O", 0.9694, 0.3967, 0.7859], ["O", 0.0012, 0.2376, 0.8895], ["O", 0.6959, 0.8063, 0.6359], ["Si", 0.9637, 0.6294, 0.7259], ["O", 0.1966, 0.1985, 0.9117], ["O", 0.732, 0.3725, 0.959], ["O", 0.1024, 0.7121, 0.745], ["O", 0.0546, 0.0039, 0.9551], ["Zr", 0.1484, 0.6799, 0.6623], ["Si", 0.4201, 0.9152, 0.7489], ["Si", 0.1737, 0.4987, 0.9525], ["O", 0.8992, 0.1627, 0.9626], ["O", 0.6706, 0.4818, 0.696], ["Si", 0.8404, 0.8279, 0.7246], ["O", 0.0552, 0.6781, 0.8034], ["O", 0.3526, 0.987, 0.729], ["O", 0.0678, 0.2138, 0.6887], ["Si", 0.4542, 0.8625, 0.6556], ["O", 0.5053, 0.0016, 0.6358], ["O", 0.6046, 0.9134, 0.6716], ["Zr", 0.0003, 0.3266, 0.6611], ["O", 0.7683, 0.163, 0.81], ["O", 0.6947, 0.7841, 0.7394], ["O", 0.1386, 0.9216, 0.7748], ["O", 0.8226, 0.1767, 0.6384], ["O", 0.5443, 0.1699, 0.814], ["O", 0.3239, 0.168, 0.6368], ["Si", 0.2637, 0.8294, 0.9024], ["Si", 0.7326, 0.3608, 0.9249], ["O", 0.158, 0.4827, 0.9186], ["Zr", 0.5941, 0.372, 0.8217], ["Si", 0.6678, 0.1636, 0.7397], ["Si", 0.1104, 0.0382, 0.7602], ["O", 0.0066, 0.0215, 0.6364], ["N", 0.8351, 0.8724, 0.6893], ["Si", 0.9525, 0.6664, 0.8913], ["O", 0.184, 0.4768, 0.8662], ["N", 0.3177, 0.82, 0.7774], ["Si", 0.1565, 0.2434, 0.8095], ["O", 0.1063, 0.6831, 0.8998], ["O", 0.8147, 0.2813, 0.9133], ["Zr", 0.2189, 0.3295, 0.7212], ["O", 0.4449, 0.6525, 0.7784], ["O", 0.9497, 0.6492, 0.8562], ["N", 0.4332, 0.4524, 0.7442], ["O", 0.5783, 0.3146, 0.9134], ["Zr", 0.4101, 0.3116, 0.9319], ["O", 0.239, 0.2343, 0.8372], ["O", 0.3223, 0.6474, 0.9633], ["O", 0.9744, 0.9651, 0.739], ["Zr", 0.037, 0.0215, 0.6756], ["Si", 0.9189, 0.3017, 0.8143], ["Zr", 0.4975, 0.6659, 0.7278], ["Si", 0.3376, 0.0109, 0.695], ["Zr", 0.7973, 0.4971, 0.6637], ["O", 0.3207, 0.8418, 0.8703], ["Si", 0.5419, 0.542, 0.8784], ["O", 0.6219, 0.2821, 0.7431], ["O", 0.3451, 0.8749, 0.6789], ["O", 0.2273, 0.1636, 0.7401], ["Zr", 0.994, 0.416, 0.893], ["O", 0.9909, 0.6377, 0.6914], ["O", 0.4818, 0.4568, 0.9602], ["Si", 0.9537, 0.3715, 0.7517], ["O", 0.5374, 0.9046, 0.8118], ["O", 0.3267, 0.5255, 0.705], ["N", 0.4663, 0.1739, 0.6844], ["O", 0.9271, 0.7839, 0.9028], ["Si", 0.4509, 0.8015, 0.9492], ["O", 0.4392, 0.8056, 0.7296], ["O", 0.1837, 0.3629, 0.9623], ["O", 0.3073, 0.662, 0.8219], ["Si", 0.685, 0.816, 0.6696], ["O", 0.594, 0.7928, 0.9555], ["O", 0.5574, 0.6717, 0.6836], ["Zr", 0.5207, 0.3448, 0.7186]]}, "structure_after_r2scan": {"lattice_angstrom": [[9.567, 5.524, 0.0], [-9.567, 5.524, 0.0], [0.0, 0.0, 46.864]], "sites_fractional": [["Ga", 0.9972, 0.5036, 0.598], ["Ga", 0.1632, 0.8348, 0.597], ["Ga", 0.9996, 0.0047, 0.5981], ["Ga", 0.1698, 0.3388, 0.5978], ["Ga", 0.3374, 0.6752, 0.5998], ["Ga", 0.3297, 0.1678, 0.5982], ["Ga", 0.4994, 0.4967, 0.5988], ["Ga", 0.6704, 0.8331, 0.5983], ["Ga", 0.4997, 0.0046, 0.596], ["Ga", 0.6597, 0.3346, 0.6014], ["Ga", 0.8319, 0.6686, 0.5994], ["Ga", 0.8301, 0.1675, 0.599], ["N", 0.1679, 0.6674, 0.5849], ["N", 0.3311, 0.0017, 0.5845], ["N", 0.1661, 0.1711, 0.5844], ["N", 0.3371, 0.5077, 0.5855], ["N", 0.504, 0.8377, 0.5851], ["N", 0.4977, 0.3323, 0.5844], ["N", 0.6643, 0.664, 0.5849], ["N", 0.8322, 0.0033, 0.5849], ["N", 0.6666, 0.1725, 0.5853], ["N", 0.8287, 0.4989, 0.5855], ["N", 0.9963, 0.8361, 0.5848], ["N", 0.9989, 0.3354, 0.5857], ["Ga", 0.1672, 0.6663, 0.5433], ["Ga", 0.3328, 0.0005, 0.5429], ["Ga", 0.1668, 0.1674, 0.5431], ["Ga", 0.3345, 0.5016, 0.5437], ["Ga", 0.5006, 0.8333, 0.5433], ["Ga", 0.5004, 0.3334, 0.5433], ["Ga", 0.6663, 0.6657, 0.5435], ["Ga", 0.8332, 0.0007, 0.5433], ["Ga", 0.6674, 0.1688, 0.5435], ["Ga", 0.8319, 0.4993, 0.5438], ["Ga", 0.9988, 0.8333, 0.5433], ["Ga", 0.9998, 0.3335, 0.5436], ["N", 0.0, 0.5, 0.5296], ["N", 0.1667, 0.8333, 0.5296], ["N", 0.0, 0.0, 0.5296], ["N", 0.1667, 0.3333, 0.5296], ["N", 0.3333, 0.6667, 0.5296], ["N", 0.3333, 0.1667, 0.5296], ["N", 0.5, 0.5, 0.5296], ["N", 0.6667, 0.8333, 0.5296], ["N", 0.5, 0.0, 0.5296], ["N", 0.6667, 0.3333, 0.5296], ["N", 0.8333, 0.6667, 0.5296], ["N", 0.8333, 0.1667, 0.5296], ["Ga", 0.0, 0.5, 0.4879], ["Ga", 0.1667, 0.8333, 0.4879], ["Ga", 0.0, 0.0, 0.4879], ["Ga", 0.1667, 0.3333, 0.4879], ["Ga", 0.3333, 0.6667, 0.4879], ["Ga", 0.3333, 0.1667, 0.4879], ["Ga", 0.5, 0.5, 0.4879], ["Ga", 0.6667, 0.8333, 0.4879], ["Ga", 0.5, 0.0, 0.4879], ["Ga", 0.6667, 0.3333, 0.4879], ["Ga", 0.8333, 0.6667, 0.4879], ["Ga", 0.8333, 0.1667, 0.4879], ["N", 0.1667, 0.6667, 0.4742], ["N", 0.3333, 1.0, 0.4742], ["N", 0.1667, 0.1667, 0.4742], ["N", 0.3333, 0.5, 0.4742], ["N", 0.5, 0.8333, 0.4742], ["N", 0.5, 0.3333, 0.4742], ["N", 0.6667, 0.6667, 0.4742], ["N", 0.8333, 1.0, 0.4742], ["N", 0.6667, 0.1667, 0.4742], ["N", 0.8333, 0.5, 0.4742], ["N", 0.0, 0.8333, 0.4742], ["N", 1.0, 0.3333, 0.4742], ["Ga", 0.1667, 0.6667, 0.4324], ["Ga", 0.3333, 1.0, 0.4324], ["Ga", 0.1667, 0.1667, 0.4324], ["Ga", 0.3333, 0.5, 0.4324], ["Ga", 0.5, 0.8333, 0.4324], ["Ga", 0.5, 0.3333, 0.4324], ["Ga", 0.6667, 0.6667, 0.4324], ["Ga", 0.8333, 1.0, 0.4324], ["Ga", 0.6667, 0.1667, 0.4324], ["Ga", 0.8333, 0.5, 0.4324], ["Ga", 0.0, 0.8333, 0.4324], ["Ga", 1.0, 0.3333, 0.4324], ["N", 0.0, 0.5, 0.4188], ["N", 0.1667, 0.8333, 0.4188], ["N", 0.0, 0.0, 0.4188], ["N", 0.1667, 0.3333, 0.4188], ["N", 0.3333, 0.6667, 0.4188], ["N", 0.3333, 0.1667, 0.4188], ["N", 0.5, 0.5, 0.4188], ["N", 0.6667, 0.8333, 0.4188], ["N", 0.5, 0.0, 0.4188], ["N", 0.6667, 0.3333, 0.4188], ["N", 0.8333, 0.6667, 0.4188], ["N", 0.8333, 0.1667, 0.4188], ["Ga", 0.0, 0.5, 0.377], ["Ga", 0.1667, 0.8333, 0.377], ["Ga", 0.0, 0.0, 0.377], ["Ga", 0.1667, 0.3333, 0.377], ["Ga", 0.3333, 0.6667, 0.377], ["Ga", 0.3333, 0.1667, 0.377], ["Ga", 0.5, 0.5, 0.377], ["Ga", 0.6667, 0.8333, 0.377], ["Ga", 0.5, 0.0, 0.377], ["Ga", 0.6667, 0.3333, 0.377], ["Ga", 0.8333, 0.6667, 0.377], ["Ga", 0.8333, 0.1667, 0.377], ["N", 0.1667, 0.6667, 0.3634], ["N", 0.3333, 1.0, 0.3634], ["N", 0.1667, 0.1667, 0.3634], ["N", 0.3333, 0.5, 0.3634], ["N", 0.5, 0.8333, 0.3634], ["N", 0.5, 0.3333, 0.3634], ["N", 0.6667, 0.6667, 0.3634], ["N", 0.8333, 1.0, 0.3634], ["N", 0.6667, 0.1667, 0.3634], ["N", 0.8333, 0.5, 0.3634], ["N", 0.0, 0.8333, 0.3634], ["N", 1.0, 0.3333, 0.3634], ["H", 0.3333, 1.0, 0.3416], ["H", 0.1667, 0.1667, 0.3416], ["H", 0.3333, 0.5, 0.3416], ["H", 0.5, 0.8333, 0.3416], ["H", 0.6667, 0.6667, 0.3416], ["H", 0.6667, 0.1667, 0.3416], ["H", 0.8333, 0.5, 0.3416], ["H", 0.0, 0.8333, 0.3416], ["H", 1.0, 0.3333, 0.3416], ["Ga", 0.0004, 0.4994, 0.002], ["Ga", 0.1685, 0.832, 0.0019], ["Ga", 0.0041, 0.9943, 0.9973], ["Ga", 0.1649, 0.3298, 0.0014], ["Ga", 0.3323, 0.6619, 0.0053], ["Ga", 0.3381, 0.1645, 0.9987], ["Ga", 0.4975, 0.4919, 0.9989], ["Ga", 0.6606, 0.823, 0.998], ["Ga", 0.498, 0.9958, 0.0004], ["Ga", 0.6752, 0.3371, 0.997], ["Ga", 0.8326, 0.6707, 0.0003], ["Ga", 0.8395, 0.164, 0.9989], ["N", 0.1679, 0.6666, 0.0155], ["N", 0.3362, 0.9995, 0.0148], ["N", 0.1667, 0.1632, 0.0127], ["N", 0.334, 0.495, 0.0147], ["N", 0.502, 0.8301, 0.0144], ["N", 0.5057, 0.3298, 0.0128], ["N", 0.6591, 0.6602, 0.0136], ["N", 0.832, 0.9894, 0.0113], ["N", 0.6703, 0.1656, 0.0111], ["N", 0.8353, 0.504, 0.0132], ["N", 0.0016, 0.8333, 0.0144], ["N", 0.9992, 0.3311, 0.015], ["Ga", 0.1661, 0.6671, 0.0565], ["Ga", 0.3339, 0.0006, 0.0556], ["Ga", 0.1665, 0.1654, 0.0547], ["Ga", 0.3339, 0.4984, 0.056], ["Ga", 0.5016, 0.834, 0.0559], ["Ga", 0.501, 0.3326, 0.0545], ["Ga", 0.665, 0.6659, 0.055], ["Ga", 0.8334, 0.9979, 0.0541], ["Ga", 0.6676, 0.1674, 0.0541], ["Ga", 0.8329, 0.5006, 0.055], ["Ga", 0.9999, 0.834, 0.0554], ["Ga", 0.9998, 0.3328, 0.0558], ["N", 0.0, 0.5, 0.0691], ["N", 0.1667, 0.8333, 0.0691], ["N", 0.0, 0.0, 0.0691], ["N", 0.1667, 0.3333, 0.0691], ["N", 0.3333, 0.6667, 0.0691], ["N", 0.3333, 0.1667, 0.0691], ["N", 0.5, 0.5, 0.0691], ["N", 0.6667, 0.8333, 0.0691], ["N", 0.5, 0.0, 0.0691], ["N", 0.6667, 0.3333, 0.0691], ["N", 0.8333, 0.6667, 0.0691], ["N", 0.8333, 0.1667, 0.0691], ["Ga", 0.0, 0.5, 0.1108], ["Ga", 0.1667, 0.8333, 0.1108], ["Ga", 0.0, 0.0, 0.1108], ["Ga", 0.1667, 0.3333, 0.1108], ["Ga", 0.3333, 0.6667, 0.1108], ["Ga", 0.3333, 0.1667, 0.1108], ["Ga", 0.5, 0.5, 0.1108], ["Ga", 0.6667, 0.8333, 0.1108], ["Ga", 0.5, 0.0, 0.1108], ["Ga", 0.6667, 0.3333, 0.1108], ["Ga", 0.8333, 0.6667, 0.1108], ["Ga", 0.8333, 0.1667, 0.1108], ["N", 0.1667, 0.6667, 0.1245], ["N", 0.3333, 1.0, 0.1245], ["N", 0.1667, 0.1667, 0.1245], ["N", 0.3333, 0.5, 0.1245], ["N", 0.5, 0.8333, 0.1245], ["N", 0.5, 0.3333, 0.1245], ["N", 0.6667, 0.6667, 0.1245], ["N", 0.8333, 1.0, 0.1245], ["N", 0.6667, 0.1667, 0.1245], ["N", 0.8333, 0.5, 0.1245], ["N", 0.0, 0.8333, 0.1245], ["N", 1.0, 0.3333, 0.1245], ["Ga", 0.1667, 0.6667, 0.1663], ["Ga", 0.3333, 1.0, 0.1663], ["Ga", 0.1667, 0.1667, 0.1663], ["Ga", 0.3333, 0.5, 0.1663], ["Ga", 0.5, 0.8333, 0.1663], ["Ga", 0.5, 0.3333, 0.1663], ["Ga", 0.6667, 0.6667, 0.1663], ["Ga", 0.8333, 1.0, 0.1663], ["Ga", 0.6667, 0.1667, 0.1663], ["Ga", 0.8333, 0.5, 0.1663], ["Ga", 0.0, 0.8333, 0.1663], ["Ga", 1.0, 0.3333, 0.1663], ["N", 0.0, 0.5, 0.1799], ["N", 0.1667, 0.8333, 0.1799], ["N", 0.0, 0.0, 0.1799], ["N", 0.1667, 0.3333, 0.1799], ["N", 0.3333, 0.6667, 0.1799], ["N", 0.3333, 0.1667, 0.1799], ["N", 0.5, 0.5, 0.1799], ["N", 0.6667, 0.8333, 0.1799], ["N", 0.5, 0.0, 0.1799], ["N", 0.6667, 0.3333, 0.1799], ["N", 0.8333, 0.6667, 0.1799], ["N", 0.8333, 0.1667, 0.1799], ["Ga", 0.0, 0.5, 0.2217], ["Ga", 0.1667, 0.8333, 0.2217], ["Ga", 0.0, 0.0, 0.2217], ["Ga", 0.1667, 0.3333, 0.2217], ["Ga", 0.3333, 0.6667, 0.2217], ["Ga", 0.3333, 0.1667, 0.2217], ["Ga", 0.5, 0.5, 0.2217], ["Ga", 0.6667, 0.8333, 0.2217], ["Ga", 0.5, 0.0, 0.2217], ["Ga", 0.6667, 0.3333, 0.2217], ["Ga", 0.8333, 0.6667, 0.2217], ["Ga", 0.8333, 0.1667, 0.2217], ["N", 0.1667, 0.6667, 0.2353], ["N", 0.3333, 1.0, 0.2353], ["N", 0.1667, 0.1667, 0.2353], ["N", 0.3333, 0.5, 0.2353], ["N", 0.5, 0.8333, 0.2353], ["N", 0.5, 0.3333, 0.2353], ["N", 0.6667, 0.6667, 0.2353], ["N", 0.8333, 1.0, 0.2353], ["N", 0.6667, 0.1667, 0.2353], ["N", 0.8333, 0.5, 0.2353], ["N", 0.0, 0.8333, 0.2353], ["N", 1.0, 0.3333, 0.2353], ["H", 0.3333, 1.0, 0.2571], ["H", 0.1667, 0.1667, 0.2571], ["H", 0.3333, 0.5, 0.2571], ["H", 0.5, 0.8333, 0.2571], ["H", 0.6667, 0.6667, 0.2571], ["H", 0.6667, 0.1667, 0.2571], ["H", 0.8333, 0.5, 0.2571], ["H", 0.0, 0.8333, 0.2571], ["H", 1.0, 0.3333, 0.2571], ["Si", 0.1994, 0.9896, 0.9477], ["Si", 0.4105, 0.7723, 0.7986], ["O", 0.0979, 0.3997, 0.7404], ["O", 0.1823, 0.9806, 0.6896], ["O", 0.8557, 0.514, 0.9055], ["O", 0.8367, 0.3416, 0.6806], ["O", 0.833, 0.9716, 0.9166], ["O", 0.2547, 0.3963, 0.7905], ["O", 0.4661, 0.9409, 0.9629], ["O", 0.3948, 0.4251, 0.8922], ["Si", 0.6035, 0.0798, 0.8012], ["Zr", 0.9909, 0.1377, 0.931], ["O", 0.7887, 0.5083, 0.8116], ["O", 0.0425, 0.5115, 0.9643], ["O", 0.9036, 0.4846, 0.7372], ["O", 0.1525, 0.5137, 0.6773], ["N", 0.5747, 0.0494, 0.765], ["O", 0.3766, 0.7897, 0.9173], ["N", 0.6265, 0.326, 0.6431], ["Zr", 0.3447, 0.6774, 0.8639], ["O", 0.8687, 0.7111, 0.7309], ["Si", 0.1506, 0.7924, 0.7779], ["O", 0.2434, 0.9583, 0.9151], ["O", 0.0881, 0.126, 0.7875], ["O", 0.0304, 0.2669, 0.8239], ["O", 0.3804, 0.3481, 0.6839], ["Zr", 0.356, 0.522, 0.6626], ["O", 0.6435, 0.1062, 0.7087], ["O", 0.5958, 0.4636, 0.8581], ["Zr", 0.6592, 0.1676, 0.6681], ["Si", 0.9388, 0.5824, 0.827], ["O", 0.8255, 0.6466, 0.6379], ["O", 0.4714, 0.4559, 0.6383], ["O", 0.5141, 0.6603, 0.8637], ["O", 0.8189, 0.7342, 0.9653], ["O", 0.9409, 0.4357, 0.839], ["Si", 0.4528, 0.2898, 0.6565], ["O", 0.1644, 0.8465, 0.9635], ["N", 0.36, 0.7071, 0.642], ["O", 0.6424, 0.6151, 0.906], ["Zr", 0.1991, 0.3014, 0.8756], ["O", 0.5126, 0.4693, 0.8003], ["O", 0.9907, 0.5105, 0.6384], ["O", 0.1794, 0.3766, 0.6367], ["O", 0.1516, 0.8143, 0.6352], ["Zr", 0.7695, 0.7798, 0.9293], ["N", 0.334, 0.1454, 0.9588], ["O", 0.8328, 0.229, 0.7474], ["Si", 0.4143, 0.4966, 0.7795], ["O", 0.9722, 0.4124, 0.7863], ["O", 0.0025, 0.243, 0.8898], ["O", 0.7011, 0.8176, 0.6359], ["Si", 0.9661, 0.6433, 0.7265], ["O", 0.197, 0.2036, 0.9119], ["O", 0.7322, 0.3766, 0.9593], ["O", 0.1027, 0.7242, 0.7462], ["O", 0.0562, 0.0092, 0.9551], ["Zr", 0.1504, 0.6871, 0.6627], ["Si", 0.4219, 0.923, 0.7498], ["Si", 0.1712, 0.5008, 0.9523], ["O", 0.8969, 0.163, 0.9628], ["O", 0.6731, 0.4883, 0.6968], ["Si", 0.8454, 0.8436, 0.7247], ["O", 0.057, 0.6934, 0.8048], ["O", 0.3557, 0.995, 0.7296], ["O", 0.0739, 0.2262, 0.6894], ["Si", 0.4566, 0.8698, 0.6559], ["O", 0.5075, 0.0084, 0.636], ["O", 0.6075, 0.9219, 0.6719], ["Zr", 0.004, 0.3358, 0.6615], ["O", 0.7703, 0.1776, 0.8105], ["O", 0.6995, 0.802, 0.7393], ["O", 0.1451, 0.9368, 0.7756], ["O", 0.8264, 0.1847, 0.6387], ["O", 0.5416, 0.1758, 0.8142], ["O", 0.3256, 0.1755, 0.6371], ["Si", 0.2661, 0.8359, 0.9021], ["Si", 0.7342, 0.3653, 0.9252], ["O", 0.1566, 0.4887, 0.9185], ["Zr", 0.5935, 0.3786, 0.8217], ["Si", 0.6703, 0.1722, 0.74], ["Si", 0.1162, 0.0518, 0.7603], ["O", 0.01, 0.0329, 0.6366], ["N", 0.8417, 0.8871, 0.6892], ["Si", 0.9531, 0.6724, 0.8921], ["O", 0.1882, 0.4819, 0.8666], ["N", 0.3198, 0.83, 0.7787], ["Si", 0.1587, 0.2563, 0.8093], ["O", 0.1085, 0.6907, 0.8995], ["O", 0.8156, 0.2855, 0.9133], ["Zr", 0.2195, 0.3426, 0.7223], ["O", 0.4506, 0.6655, 0.7792], ["O", 0.9459, 0.6573, 0.8571], ["N", 0.4381, 0.4661, 0.7449], ["O", 0.5794, 0.3174, 0.9136], ["Zr", 0.4111, 0.3156, 0.9321], ["O", 0.2411, 0.2446, 0.8368], ["O", 0.3209, 0.6488, 0.9631], ["O", 0.9808, 0.9788, 0.7391], ["Zr", 0.0452, 0.0344, 0.6755], ["Si", 0.9215, 0.3157, 0.8145], ["Zr", 0.503, 0.6774, 0.7278], ["Si", 0.3411, 0.0179, 0.6955], ["Zr", 0.7985, 0.5046, 0.6644], ["O", 0.3251, 0.8494, 0.8702], ["Si", 0.5446, 0.5461, 0.8791], ["O", 0.6219, 0.2892, 0.7431], ["O", 0.3488, 0.8821, 0.6795], ["O", 0.2344, 0.1783, 0.7406], ["Zr", 0.9934, 0.4197, 0.8925], ["O", 0.9948, 0.6485, 0.6921], ["O", 0.482, 0.46, 0.9604], ["Si", 0.9554, 0.3865, 0.7521], ["O", 0.5422, 0.916, 0.8124], ["O", 0.3322, 0.5334, 0.7049], ["N", 0.4691, 0.1803, 0.6848], ["O", 0.9294, 0.7896, 0.9046], ["Si", 0.4496, 0.8026, 0.949], ["O", 0.4388, 0.8119, 0.7304], ["O", 0.1809, 0.3648, 0.9621], ["O", 0.3147, 0.6713, 0.8232], ["Si", 0.6902, 0.8271, 0.6695], ["O", 0.5923, 0.7939, 0.955], ["O", 0.564, 0.6821, 0.6837], ["Zr", 0.52, 0.3528, 0.7192]]}, "definitions": "The barrier for holes is the channel's valence edge less the insulator's, and that for electrons is the insulator's conduction edge less the channel's. By our own rule, the glass's valence edge passes over one filled level for every 20 anions, which in oxides usually puts it 0.2 to 0.7 eV under the highest, and with nitrogen can put it further. Its conduction edge passes over up to as many empty levels that are spread over fewer than ten atoms.", "run_times": ["r²SCAN and HSE06 on the channel's crystal (4 atoms): 11 s on 16 vCPUs (Intel Xeon).", "melt, quench and vibrations of the glass with PET-MAD, 6 runs (110 atoms): 1,999 to 2,077 s each on 4 vCPUs (AMD EPYC).", "r²SCAN relaxation of the glass in the DFT code, 6 runs (110 atoms): 209 to 580 s each on 16 vCPUs (Intel Xeon).", "levels of the glass in the DFT code, once with HSE06 and twice with dielectric-dependent PBE0, 6 runs (110 atoms): 206 to 447 s each on 16 vCPUs (AMD EPYC, Intel Xeon).", "melt and quench of the insulator on the channel with PET-MAD, 10 runs (293 atoms): 727 to 2,037 s each on 16 vCPUs (AMD EPYC, Intel Xeon).", "r²SCAN relaxation of the stack in the DFT code, 10 runs (383 atoms): 413 to 1,326 s each on 16 vCPUs (AMD EPYC, Intel Xeon)."]}